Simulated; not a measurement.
{"formula": "Cu3AsS2.5Se1.5", "space_group": "I-42m", "property": "random alloy", "of": {"alloy": "Cu3As(S1-xSex)4", "x": 0.375}, "method": {"name": "r²SCAN on a special quasirandom cell of 96 atoms, at 0 K and without the entropy of mixing; the gap is HSE06's without spin–orbit coupling, self-consistent on one k-point, plus what a dense mesh adds in the end members, and with degenerate band edges averaged", "program": "The DFT code, and icet 4.0 for the arrangement", "known_error": "In our tests on 80 compounds of Cu or Ag, HSE06 missed the measured gap by 0.35 eV on average, and was usually too narrow; in 15 alloys, mostly of tetrahedral semiconductors, its bowing was 0.2 eV off on average."}, "notes": ["The distances are means over each shared site's 4 nearest atoms.", "Coordinates of k are in the reciprocal axes of the conventional cell."], "values": {"band_gap_eV": 0.33, "band_gap_with_spin_orbit_eV": 0.28, "gap_type": "indirect", "valence_top_at": "Γ", "conduction_bottom_at": "zone-boundary point k = (0.5, 0.5, 0)", "least_direct_gap_eV": 0.45, "gaps_to_the_conduction_edge_at_other_points_eV": {"zone-boundary point k = (0.5, 0.5, 0.5)": 0.66}, "bowing_at_this_x_eV": 0.37, "bowing_with_spin_orbit_eV": 0.52, "end_members_gaps_in_this_structure_eV": {"Cu3AsS4": 0.73, "Cu3AsSe4": -0.1}, "mixing_energy_meV_per_atom": 7.1, "interaction_parameter_eV_per_shared_site": 0.06, "formation_energy_eV_per_atom": -0.244, "density_g_per_cm3": 4.99, "volume_Å3_per_atom": 19.31, "volume_above_vegards_law_percent": 0.0, "mean_nearest_neighbour_distances_Å": {"Cu–S": 2.28, "Cu–Se": 2.4, "As–S": 2.29, "As–Se": 2.41}}, "structure": {"cell": {"a": 5.371, "c": 10.708}, "sites": [["Cu", "2a", 0, 0, 0], ["Cu", "4d", 0, 0.5, 0.25], ["As", "2b", 0, 0, 0.5], [{"S": 0.625, "Se": 0.375}, "8i", 0.2502, 0.2502, 0.1271]], "relaxed_in": "r²SCAN", "starting_structure": "one between the relaxed Cu3AsS4 and Cu3AsSe4, both begun in the structure of Cu3AsS4, which is a calculated one from the Materials Cloud three-dimensional crystals database, as copied in the data set Massive Atomic Diversity"}, "ground_state": {"method": "r²SCAN", "program": "dft", "energy_above_hull_meV_per_atom": 31}, "notes_on_the_results": {"notes": ["The gap with spin–orbit coupling is HSE06's, less the 0.05 eV that the coupling takes from r²SCAN's gap in this cell.", "Cu3AsSe4's gap counts as negative, since its bands are inverted.", "Among measured and predicted phases the hull is of Cu9As4S12 (R3), CuSe (P-3m1), As2Se3 (P2_1/c) and Se, and lies 24 meV per atom below the end members in this structure, from which the mixing energy is taken.", "The mixing energy takes the end members on the cell's own k-points, and would be 7.2 meV per atom with them on their usual meshes. In our tests on small cells of metals, the k-points left errors of up to 4 meV per atom in the mixing energy.", "The structure is the supercell's average, in Cu3AsS4's symmetry, and the atoms lie up to 0.22 Å from its sites. A learned potential took the relaxation's first steps, and DFT finished it.", "The formation energy is relative to fcc Cu, black As (not its usual form), trigonal Se and orthorhombic S₈."]}, "run_times": {"this_property": ["r²SCAN single point, 6 runs (8 atoms): from 9 s (245 k-points, light settings) to 17 s (75 k-points, spin-polarised) on 4 vCPUs, summing to 75 s.", "r²SCAN relaxation (8 atoms, 245 k-points, 5 steps): 10 s on 4 vCPUs (AMD EPYC 9R45).", "r²SCAN single point with band energies, 2 runs (8 atoms, 400 k-points): 16 s (bands at 14 k-points) and 31 s (bands at 153 k-points) on 4 vCPUs (AMD EPYC).", "r²SCAN single point with band energies (8 atoms, 400 k-points, bands at 463 k-points): 16 s on 16 vCPUs (AMD EPYC).", "The learned potential PET-MAD, first guess at the structure, which DFT may not use (8 atoms): 11 s on 4 vCPUs (Intel Xeon).", "r²SCAN single point, 7 runs (8 atoms): from 11 s (200 k-points, light settings) to 23 s (600 k-points) on 4 vCPUs (AMD EPYC), summing to 2.0 min.", "r²SCAN single point, 3 runs: from 24 s (8 atoms, 720 k-points) to 7.2 min (96 atoms, 60 k-points) on 16 vCPUs (AMD EPYC), summing to 8.3 min.", "r²SCAN relaxation (8 atoms, 245 k-points, 4 steps): 25 s on 4 vCPUs (AMD EPYC).", "r²SCAN relaxation (96 atoms, 2×2×2 k-mesh, 4 steps): 2.1 min on 16 vCPUs (AMD EPYC).", "r²SCAN single point with band energies, 5 runs (8 atoms): from 7 s (12 k-points, bands at 3 k-points) to 33 s (245 k-points, bands at 114 k-points) on 4 vCPUs (AMD EPYC), summing to 77 s.", "r²SCAN single point with band energies, 2 runs: 24 s (8 atoms, 245 k-points, bands at 392 k-points) and 37 s (96 atoms, 1 k-point, bands at 4 k-points) on 16 vCPUs (AMD EPYC).", "The learned potential PET-MAD, relaxations of the shaken end members, with the choice of their supercell (96 atoms): 56 s on 4 vCPUs (Intel Xeon).", "HSE06 single point with band energies, 4 runs (8 atoms, bands at 3 k-points): from 16 s (12 k-points) to 37 s (5×5×5 k-mesh) on 16 vCPUs (AMD EPYC), summing to 95 s.", "icet and the learned potential PET-MAD, search for a special quasirandom structure, and its relaxation to start DFT from (96 atoms): 49 s on 4 vCPUs (AMD EPYC).", "r²SCAN+SOC single point with band energies, 2 runs (8 atoms, 12 k-points, bands at 3 k-points): 16 to 28 s each on 4 vCPUs (AMD EPYC).", "r²SCAN+SOC single point with band energies (96 atoms, 1 k-point, bands at 2 k-points): 2.0 min on 16 vCPUs (AMD EPYC).", "HSE06 single point with unfolded bands (96 atoms, 1 k-point, bands at 3 k-points): 31 min on 32 vCPUs (AMD EPYC).", "Together these used 21 vCPU-hours.", "Its runs, timed or not, include those on its pure end members."]}}